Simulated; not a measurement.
{"material": "amorphous SiO₂/largely crystalline HfO₂ with an oxide layer of 50% Po and 50% Ti", "family": "dipole layers between amorphous silica and largely crystalline hafnia", "design": {"dopant": "Po", "codopant": "Ti", "share": 50}, "added_cations_1e14_per_cm2": {"Po": 3.63, "Ti": 3.63}, "method": "Learned potentials made this structure. NEP89 quenched the two films, and PET-MAD relaxed them, and then, with every mass set to 25 u, melted the middle of the stack at 5000 K, held it at 3200 K for 4.5 ps, cooled it to 1400 K in 9 ps and then to 100 K, and relaxed it. r²SCAN at 500 eV (PAW, Γ point, dipole correction) then relaxed it for up to 12 steps, towards 0.12 eV/Å. Atoms tagged 0 stayed where the potentials put them, and those tagged 2 moved as one body. The undoped stacks' and crystalline oxides' values were calculated beforehand in the DFT code, with the same PAW files. A threshold shift is the vacuum step of a blank, which is the same stack with a layer of HfO₂, less this stack's.", "check_against_measurements": "This method missed its check: for six elements, differences between mean shifts were 0.32 V off, where 0.25 was allowed and predicting no change gives 0.44. That supports a large change's direction, and not its size. The other quantities are unchecked. No measured shift was compared for Po. Measured with Ti alone, in other stacks: about +0.25 V for 1 nm of its oxide (Maeng et al., Applied Physics Letters 96, 082905, 2010).", "limits": "There is no silicon channel, gate metal or fixed charge, and the layer was put at the interface by hand. The potentials have no explicit long-range electrostatics. PET-MAD's energies favour large dipoles more than r²SCAN's do, so it probably exaggerates differences between layers. The slab's free faces can set its gap. The melt's height is fixed by an assumed volume for each oxide, which the added thickness mostly repeats.", "note": "This is one small glass. Its step scatters from glass to glass by 0.6 to 1.2 V, depending on the layer, so only the mean of many is a prediction. A state's shares are as the DFT code divides it among the atoms, and another division would give other shares.", "zero_of_the_shifts": "The blank only adds HfO₂ to HfO₂, which should shift nothing, yet its vacuum step lies 0.26 ± 0.05 V from that of the stack with no layer, for an unknown cause. So the zero of these shifts is unsure by about that much, and those from the blank were mostly more negative than the measured ones.", "threshold_shift_of_all_cells_V": {"mean": -0.823, "standard_error": 0.069, "cells": 125, "mean_from_the_stack_with_no_layer": -0.55}, "r2SCAN": {"vacuum_step_hafnia_less_silica_eV": 0.306, "slab_gap_eV": 3.151, "highest_filled_state_shares": {"Si": 0.01, "O": 0.92, "Hf": 0.03, "Po": 0.03, "Ti": 0.01}, "lowest_empty_state_shares": {"Si": 0.03, "O": 0.45, "Hf": 0.01, "Po": 0.42, "Ti": 0.09}, "threshold_shift_V": -0.703, "largest_force_left_eV_per_angstrom": 0.068, "dopants": {"Po": {"effective_coordination_number": 3.87, "oxygen_bond_angstrom": 2.091, "share_of_its_oxygens_on_Si": 0.62, "share_of_its_oxygens_on_Hf": 0.25}, "Ti": {"effective_coordination_number": 4.55, "oxygen_bond_angstrom": 1.891, "share_of_its_oxygens_on_Si": 0.28, "share_of_its_oxygens_on_Hf": 0.61}}, "Si_O_Si_bridges": 38, "oxygens_on_one_Si": 20, "O_O_bonds": 0}, "structure_from_the_learned_potentials": {"cell_angstrom": [10.5, 10.5, 30.0], "elements": "Si O O Si Si Si Si O O Si Si O Si O O O O O O Si O O Si O O O O Si O Si O Si O O O O O O Si O O O Si O Si O Si Si O Si O Si Si O O Si O O O O O O O Si O Si O O O O O O O O O O Hf O O O O O O Hf Hf O Hf Hf Hf Hf O Hf O O Hf Hf Hf O O O O O O Hf Hf O O O O O O O Hf O O Hf O O O O O Hf O Hf O O O O O O O Hf O Hf O Hf Hf O O O Hf O Hf Hf O O Po O O O O Po O O O Ti Po Ti Ti Po O O O O O Ti O O", "tags": "111001111100101010001101100110101000101010111000011100101001101101110101111211211211111112111211211121221121112122111221211122121221121121112211111111111111111111111111", "positions_angstrom": [[10.091, 4.083, 12.962], [5.45, 10.018, 13.892], [4.341, 7.021, 10.443], [3.596, 3.694, 6.576], [5.059, 10.08, 8.396], [7.253, 3.091, 12.21], [4.373, 7.869, 17.178], [6.671, 1.585, 12.246], [8.583, 3.446, 13.078], [3.528, 5.784, 11.115], [6.963, 6.134, 8.163], [6.933, 4.547, 8.454], [10.486, 0.249, 11.278], [4.485, 0.013, 5.186], [6.065, 3.931, 13.004], [4.47, 0.942, 7.7], [3.008, 3.072, 12.654], [0.477, 1.61, 7.843], [4.698, 9.013, 7.248], [1.615, 8.083, 7.035], [4.26, 4.462, 10.583], [10.232, 5.824, 9.311], [4.222, 6.594, 6.529], [0.073, 4.287, 11.42], [7.729, 3.556, 10.744], [10.227, 4.294, 7.185], [6.672, 10.283, 8.562], [4.73, 8.495, 10.95], [3.031, 9.519, 14.709], [5.058, 1.201, 6.183], [7.106, 6.107, 11.895], [3.952, 9.093, 5.784], [10.088, 0.066, 9.704], [4.401, 7.62, 5.248], [2.312, 8.982, 5.826], [0.42, 6.954, 6.962], [3.378, 5.853, 12.705], [8.428, 6.353, 7.461], [4.254, 3.183, 9.606], [5.656, 6.439, 7.271], [0.792, 9.394, 11.771], [4.059, 3.789, 8.124], [2.672, 1.776, 11.706], [3.29, 2.041, 10.233], [7.119, 3.206, 9.305], [4.502, 2.638, 5.732], [7.608, 0.792, 7.664], [0.862, 3.185, 7.66], [8.03, 2.126, 8.535], [7.396, 7.409, 11.025], [0.604, 2.444, 17.747], [0.792, 4.887, 10.113], [9.959, 5.845, 7.702], [2.048, 3.235, 6.56], [9.245, 0.593, 12.215], [10.395, 0.1, 8.097], [7.095, 7.073, 9.473], [1.39, 3.783, 9.087], [3.802, 5.15, 5.928], [4.434, 9.614, 9.808], [10.319, 9.699, 17.902], [8.996, 0.065, 7.234], [9.153, 2.228, 15.608], [3.938, 9.811, 13.416], [0.916, 9.347, 7.836], [7.622, 2.51, 15.932], [5.708, 2.496, 9.603], [3.808, 8.692, 12.26], [6.688, 1.162, 6.348], [1.996, 5.871, 10.545], [2.917, 7.122, 7.444], [8.869, 8.011, 11.412], [3.694, 10.391, 20.652], [4.195, 2.985, 17.878], [1.419, 3.7, 20.225], [6.861, 0.326, 24.814], [6.499, 10.254, 16.803], [7.28, 1.918, 17.44], [8.791, 6.103, 23.174], [9.274, 7.678, 21.067], [2.592, 1.846, 15.35], [10.055, 4.062, 22.433], [8.872, 4.326, 17.973], [6.138, 6.31, 19.877], [9.68, 7.998, 18.995], [4.593, 7.51, 18.781], [0.588, 2.46, 15.656], [7.1, 10.12, 19.965], [0.359, 2.474, 21.585], [5.389, 5.903, 23.684], [7.05, 4.468, 20.197], [5.686, 2.394, 21.891], [10.402, 7.443, 16.95], [3.702, 9.494, 23.642], [0.38, 0.8, 18.917], [10.468, 6.024, 21.798], [7.728, 7.681, 22.468], [4.03, 2.452, 20.677], [8.458, 6.366, 15.821], [1.04, 8.595, 19.981], [6.773, 4.904, 24.658], [5.628, 8.526, 16.459], [0.493, 7.604, 22.938], [5.621, 9.945, 23.624], [4.165, 1.339, 18.937], [6.499, 1.74, 20.023], [7.535, 2.769, 22.724], [6.704, 8.321, 20.716], [6.284, 6.21, 21.924], [3.499, 7.748, 21.228], [2.113, 2.566, 22.559], [4.497, 0.605, 16.554], [2.865, 0.638, 22.387], [6.187, 7.973, 23.794], [2.118, 5.328, 18.068], [10.012, 9.286, 15.946], [4.27, 5.147, 19.944], [6.507, 0.358, 22.007], [4.747, 4.19, 22.661], [9.215, 10.075, 20.147], [3.635, 6.634, 24.186], [3.102, 4.25, 21.377], [10.12, 8.198, 14.213], [7.822, 3.021, 19.185], [8.67, 9.36, 23.085], [10.014, 0.894, 22.529], [7.755, 9.458, 18.176], [9.026, 2.49, 24.764], [0.778, 0.311, 15.78], [1.962, 5.729, 22.152], [4.582, 1.38, 23.21], [0.497, 4.423, 18.508], [1.227, 0.789, 20.697], [8.303, 1.019, 23.645], [2.398, 0.539, 18.294], [10.333, 9.425, 21.821], [8.428, 4.146, 23.859], [5.314, 6.612, 14.26], [9.566, 2.331, 19.874], [5.482, 10.331, 18.691], [2.585, 7.762, 22.942], [1.58, 9.693, 22.69], [4.009, 4.907, 17.9], [3.017, 8.789, 19.65], [0.369, 4.573, 16.224], [3.676, 4.344, 15.202], [7.001, 5.612, 13.944], [0.58, 3.187, 13.806], [3.462, 0.673, 12.63], [9.925, 5.584, 13.624], [7.083, 4.033, 15.799], [7.444, 0.065, 13.405], [3.063, 8.838, 17.388], [8.167, 9.842, 15.566], [3.932, 6.506, 16.443], [3.494, 6.043, 14.532], [0.153, 7.571, 12.386], [0.061, 6.178, 15.491], [2.836, 0.036, 16.291], [4.183, 2.6, 14.29], [6.774, 1.417, 15.003], [6.008, 5.42, 17.887], [1.732, 6.584, 14.777], [1.139, 1.397, 11.455], [10.41, 5.998, 19.699], [7.752, 5.608, 17.268], [7.933, 6.819, 18.712], [6.314, 8.604, 11.369]]}, "structure_after_r2SCAN": {"cell_angstrom": [10.5, 10.5, 30.0], "elements": "Si O O Si Si Si Si O O Si Si O Si O O O O O O Si O O Si O O O O Si O Si O Si O O O O O O Si O O O Si O Si O Si Si O Si O Si Si O O Si O O O O O O O Si O Si O O O O O O O O O O Hf O O O O O O Hf Hf O Hf Hf Hf Hf O Hf O O Hf Hf Hf O O O O O O Hf Hf O O O O O O O Hf O O Hf O O O O O Hf O Hf O O O O O O O Hf O Hf O Hf Hf O O O Hf O Hf Hf O O Po O O O O Po O O O Ti Po Ti Ti Po O O O O O Ti O O", "tags": "111001111100101010001101100110101000101010111000011100101001101101110101111211211211111112111211211121221121112122111221211122121221121121112211111111111111111111111111", "positions_angstrom": [[10.091, 4.181, 12.956], [5.469, 10.099, 13.841], [4.362, 7.052, 10.44], [3.596, 3.694, 6.576], [5.059, 10.08, 8.396], [7.261, 3.147, 12.2], [4.347, 8.016, 17.135], [6.756, 1.615, 12.195], [8.597, 3.514, 13.059], [3.543, 5.813, 11.094], [6.963, 6.134, 8.163], [6.933, 4.547, 8.454], [10.522, 0.269, 11.271], [4.485, 0.013, 5.186], [6.06, 3.954, 12.978], [4.47, 0.942, 7.7], [3.01, 3.127, 12.637], [0.477, 1.61, 7.843], [4.698, 9.013, 7.248], [1.615, 8.083, 7.035], [4.286, 4.495, 10.569], [10.243, 5.842, 9.304], [4.222, 6.594, 6.529], [0.086, 4.354, 11.414], [7.744, 3.601, 10.729], [10.227, 4.294, 7.185], [6.672, 10.283, 8.562], [4.752, 8.522, 10.961], [3.035, 9.632, 14.69], [5.058, 1.201, 6.183], [7.235, 6.182, 11.942], [3.952, 9.093, 5.784], [10.088, 0.092, 9.703], [4.401, 7.62, 5.248], [2.312, 8.982, 5.826], [0.42, 6.954, 6.962], [3.382, 5.906, 12.679], [8.428, 6.353, 7.461], [4.266, 3.204, 9.609], [5.656, 6.439, 7.271], [0.87, 9.42, 11.698], [4.059, 3.789, 8.124], [2.666, 1.828, 11.702], [3.284, 2.08, 10.224], [7.124, 3.212, 9.307], [4.502, 2.638, 5.732], [7.608, 0.792, 7.664], [0.862, 3.185, 7.66], [8.03, 2.126, 8.535], [7.437, 7.446, 11.006], [0.611, 2.628, 17.732], [0.81, 4.91, 10.097], [9.959, 5.845, 7.702], [2.048, 3.235, 6.56], [9.3, 0.533, 12.261], [10.395, 0.1, 8.097], [7.081, 7.073, 9.471], [1.39, 3.783, 9.087], [3.802, 5.15, 5.928], [4.439, 9.63, 9.812], [10.234, 9.913, 17.808], [8.996, 0.065, 7.234], [9.166, 2.332, 15.584], [3.947, 9.881, 13.396], [0.916, 9.347, 7.836], [7.629, 2.608, 15.897], [5.714, 2.505, 9.613], [3.835, 8.725, 12.272], [6.688, 1.162, 6.348], [2.019, 5.895, 10.505], [2.917, 7.122, 7.444], [8.919, 8.078, 11.314], [3.669, 10.583, 20.6], [4.126, 3.15, 17.855], [1.357, 3.937, 20.189], [6.813, 0.552, 24.763], [6.504, 10.37, 16.786], [7.278, 2.037, 17.406], [8.743, 6.328, 23.122], [9.226, 7.91, 21.007], [2.616, 2.028, 15.348], [10.007, 4.288, 22.381], [8.818, 4.49, 17.932], [6.086, 6.48, 19.854], [9.572, 8.247, 18.942], [4.553, 7.661, 18.732], [0.599, 2.598, 15.663], [7.049, 10.321, 19.956], [0.299, 2.698, 21.543], [5.34, 6.128, 23.632], [7.021, 4.65, 20.155], [5.626, 2.641, 21.862], [10.336, 7.61, 16.849], [3.653, 9.72, 23.59], [0.373, 0.968, 18.885], [10.417, 6.246, 21.752], [7.679, 7.906, 22.416], [3.95, 2.646, 20.666], [8.344, 6.512, 15.715], [0.972, 8.89, 19.875], [6.725, 5.13, 24.606], [5.625, 8.649, 16.433], [0.445, 7.829, 22.886], [5.573, 10.171, 23.572], [4.179, 1.535, 18.962], [6.37, 1.958, 19.948], [7.487, 2.995, 22.673], [6.654, 8.525, 20.659], [6.25, 6.414, 21.869], [3.422, 7.956, 21.156], [2.065, 2.791, 22.507], [4.533, 0.755, 16.449], [2.817, 0.863, 22.335], [6.138, 8.199, 23.742], [2.072, 5.504, 17.994], [10.043, 9.449, 15.866], [4.233, 5.319, 19.904], [6.458, 0.584, 21.955], [4.699, 4.415, 22.609], [9.168, 10.314, 20.1], [3.586, 6.86, 24.134], [3.028, 4.456, 21.366], [10.079, 8.335, 14.111], [7.774, 3.195, 19.144], [8.621, 9.586, 23.034], [9.965, 1.12, 22.478], [7.733, 9.558, 18.182], [8.977, 2.715, 24.712], [0.815, 0.464, 15.713], [1.913, 5.954, 22.1], [4.533, 1.606, 23.159], [0.444, 4.638, 18.485], [1.225, 1.045, 20.648], [8.255, 1.244, 23.593], [2.412, 0.688, 18.246], [10.284, 9.651, 21.79], [8.379, 4.371, 23.807], [5.358, 6.692, 14.236], [9.517, 2.522, 19.824], [5.473, 10.498, 18.636], [2.536, 7.987, 22.89], [1.531, 9.918, 22.638], [3.96, 5.073, 17.887], [2.965, 9.002, 19.584], [0.307, 4.742, 16.187], [3.772, 4.47, 15.124], [7.029, 5.643, 13.975], [0.603, 3.325, 13.81], [3.47, 0.722, 12.591], [9.891, 5.692, 13.581], [7.066, 4.119, 15.747], [7.454, 0.122, 13.396], [3.051, 9.001, 17.326], [8.177, 9.958, 15.516], [3.892, 6.658, 16.396], [3.537, 6.174, 14.499], [0.155, 7.651, 12.333], [0.06, 6.33, 15.42], [2.858, 0.199, 16.263], [4.19, 2.706, 14.257], [6.796, 1.527, 14.95], [5.978, 5.539, 17.827], [1.718, 6.7, 14.704], [1.128, 1.46, 11.45], [10.357, 6.226, 19.636], [7.704, 5.79, 17.242], [7.878, 6.981, 18.658], [6.34, 8.631, 11.359]]}, "run_times": ["melt and quench of 2 cells with the learned potential PET-MAD, 64 runs (168 atoms): 2,137 to 4,847 s each on 4 vCPUs (AMD EPYC, Intel Xeon).", "r²SCAN relaxation, 127 runs (168 atoms): 443 to 2,405 s each on 16 vCPUs (AMD EPYC, Intel Xeon).", "HSE06 single point, 4 runs (168 atoms): 873 to 1,854 s each on 16 vCPUs (AMD EPYC, Intel Xeon)."]}